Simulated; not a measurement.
{"property": "capture of carriers at a defect's level", "host": "monoclinic HfO₂", "formula": "HfO2", "space_group": "P2_1/c", "defect": "Lu on a site of Hf next to S on a site of O", "symbol": "Lu_Hf–S_O", "level": "(+3/+2)", "lies_on": "site 2 of O's 2 kinds (3 Hf at a mean 2.08 Å in the crystal)", "method": "Every value is calculated by DFT, and not measured, in our plane-wave PAW DFT code. Each is under its method's name: the screened hybrid HSE06; DD-r²SCAN, which is r²SCAN with a share of 1/ε∞ = 0.22 of unscreened exact exchange; the middle-range hybrid HISS; or plain r²SCAN, whose gap is too narrow. The cell has 144 sites, on r²SCAN's lattice, with one mean-value k-point and smooth cutoffs centred on 510 eV (HSE06 and HISS) and 540 eV (DD-r²SCAN and r²SCAN). Each charge's start came from a search of many sites, shapes and spins in r²SCAN and HSE06, on an earlier build. HSE06 relaxed those starts. To find two states that a downhill path joins, one charge's structure is then given the other charge and relaxed. Each method relaxed both states at those spins, and followed each along the line through the minima, with closed shells kept unpolarised. Lower electronic states were searched for at both minima's structures, and not at the other points. The points take a looser SCF tolerance than the default, which moved a test's energy by under 0.2 meV. Where the carrier leaves its orbital on the defect, the difference of the two curves is extended as a straight line. Levels have Kumagai and Oba's correction (Phys. Rev. B 89, 195205), and count from that method's own band edges. The ions beyond the cell are added, as a second vibration that a point charge displaces, to the relaxation energies, Huang–Rhys factors, light, barriers and cross-sections. Cross-sections follow Alkauskas, Yan and Van de Walle (Phys. Rev. B 90, 075202), on each method's anharmonic curves. All take HSE06's electron–phonon coupling with the bands within 26 meV of the edge, uncorrected for the cell's charge, and a point charge's Sommerfeld factor at HSE06's harmonic mean mass. That analysis is by our own code. There is no spin–orbit coupling, dispersion term, vibrational entropy or narrowing of the gap by vibrations.", "lab_check": {"result": "This kind missed most of the marks that were set before it was compared with measurements. Only its levels passed. The figures are HSE06's, mostly for Si, Ge and GaN, and no gate oxide or silicon nitride was checked.", "levels": "Passed in HSE06 and DD-r²SCAN, and missed in the other two. 55 of 57 were found, and missed by 0.13 eV on average (10% of the gap), and by up to 0.67. DD-r²SCAN's missed by 0.13, HISS's by 0.18 and r²SCAN's by 0.28. Differences within a host missed by 0.14 eV, which is 90% of their mean size, though those over 0.2 eV had the right sign in 93% of pairs. The only three in oxides (Ga₂O₃ and ZnO) were all about 0.4 eV too shallow (34 to 71% of their depth). HSE06's gaps of GaN and AlN are 8% too narrow, and the other hybrids' 5 to 16% too wide. Oxides' gaps may be further off.", "relaxation_energies": "Missed. 20 were too large by 0.17 eV on average (53% of the measured mean), as an offset and not a factor, and the other hybrids' were larger still. In GaN about 0.07 eV of that comes from how the measured ones are defined. Changes within a host were good to 28%, and those over 0.1 eV had the right sign in 96% of pairs. Ten phonon energies were 37% too low, largely as they leave out the ions beyond the cell.", "light": "Missed. All 16 energies were too low, by 0.45 eV on average (17%; DD-r²SCAN's missed by 12% and HISS's by 11%) and by up to 1.3 in ZnO, though changes over 0.2 eV within a host all had the right sign. Ten widths in GaN were within 11% on average, but their order was unreliable.", "cross_sections": "Missed badly. 30 of 44 got a value. The 16 that release under three times their relaxation energy were off by a median factor of 10, and by up to 10⁵. The other 14 were off by a median factor of about 6,000, and by up to 10¹⁰ or more, nearly all too low, as were all 7 at attractive centres.", "barriers": "Missed. The cross-sections' own had a value for only 11, which missed by 0.02 eV on average, or as much as their size. Of the 16 classical barriers on the curves, 8 were under 0.1 eV, and the rest were 0.12 to 2.3 eV. So a high barrier or a small cross-section here doesn't show that the real capture is slow."}, "known_error": "A random sample, of 69 levels of 25 defects, was repeated in HSE06 in a cell about twice as large, at one k-point. In gaps over 2 eV the levels moved by 0.3% of the gap on average, the relaxation energies by 1.5% of their mean and the barriers by 5% of theirs. In narrower gaps those were 1.3%, 7% and 27%, the last mostly in a few cases. Cross-sections typically moved under twofold, but at worst by over 10⁵ (in Ge). By the later, fuller set of those repeats, about one in nine distances between the minima, and one in seven Huang–Rhys factors, moved by 10% or more. Searching 26 crossings in all coordinates changed their barriers by about 20% of their mean, and lowered 5 by over 0.1 eV. In a small cell, VASP's HSE06 repeated 172 sums of the two relaxation energies to 0.3% of their mean in the wider gaps, and to 0.5% in the narrower. In one more it ended in another electronic state, and was 55% higher. A barrier that rests on an extended curve is rough. Searching 61 defects again, with three times the random moves, found a lower state at 7 of their 183 stable charges (4%).", "definitions": "Q is the mass-weighted distance along the straight line from the higher charge's minimum (x = 0) to the lower's (x = 1). A charge's relaxation energy is its energy at the other's structure above its own minimum. Its phonon energy is from the cell's curvature along Q about that minimum, and its Huang–Rhys factor counts the phonons in its relaxation. A barrier on the curves is the least classical energy at which the two states meet, with the carrier at its band's edge. Tunnelling or a crossing off the line can make a real activation energy far lower, and a repulsive centre's field adds to it. Marcus's is (released − λ)²/4λ, for the mean relaxation energy λ, where the two are within twofold. A capture is inverted if it releases more than the final charge's relaxation energy. Light's energies are vertical ones, between the level and that band's edge. They're given where they lie in the gap and both charges keep the carrier on the defect, and don't show that it glows. A width is at half height, for a Gaussian. It takes one vibration along the line for all those in the cell, and so is narrower than they would give wherever soft and stiff ones both take part. A cross-section is for direct capture by many phonons alone, into one final structure, and is the coefficient over √(3kT/m), with the density-of-states mass. It leaves out capture through excited or hydrogen-like states, other vibrations, Auger capture and light, so a real one can be far larger. The carrier is taken to be in its band, though many oxides trap holes by themselves. A host's atom between the sites, with an empty site beside it, has sometimes just swung aside by about 1 Å, with its bonds whole. A small v is a vacancy.", "notes_with_values_in_HSE06_unless_they_name_another_method": ["In this host HSE06 traps a hole with no defect, about 0.11 eV from its band's edge. So a defect binds one only by as much as its level is deeper than that.", "Some of these results are doubtful; see the notes after them."], "band_gap_eV": {"HSE06": 5.72, "DD-r²SCAN": 6.58, "HISS": 6.58, "r²SCAN": 4.59}, "level_above_valence_band_eV": {"HSE06": 2.26, "DD-r²SCAN": 2.62, "HISS": 2.9, "r²SCAN": 1.31}, "distance_between_the_minima_u½Å": {"HSE06": 5.67, "DD-r²SCAN": 5.48, "HISS": 5.5, "r²SCAN": 5.84}, "longest_move_of_an_atom_Å": {"HSE06": 0.56, "DD-r²SCAN": 0.56, "HISS": 0.57, "r²SCAN": 0.57}, "part_of_each_relaxation_energy_from_ions_beyond_the_cell_eV": 0.28, "states": [{"charge": 3, "net_spin_μB": 0, "structure_in_HSE06": "One Lu lies on a 7-fold site of Hf, with 6 O at 2.07 to 2.34 Å and 1 S at 2.80 Å. One S lies between the sites, with 2 O at 1.56 to 1.59 Å, 3 Hf at 2.44 to 3.08 Å and 1 Lu at 2.80 Å. Those two atoms are 2.80 Å apart. Of the host's other atoms, these have drawn apart: Hf–O from 2.14 to 3.04 Å.", "relaxation_energy_eV": {"HSE06": 2.41, "DD-r²SCAN": 2.5, "HISS": 2.82, "r²SCAN": 1.91}, "phonon_energy_meV": {"HSE06": 35, "DD-r²SCAN": 36, "HISS": 37, "r²SCAN": 33}, "Huang_Rhys_factor": {"HSE06": 65.0, "DD-r²SCAN": 66.0, "HISS": 72.0, "r²SCAN": 53.0}}, {"charge": 2, "net_spin_μB": 1, "structure_in_HSE06": "One Lu lies on a 7-fold site of Hf, with 6 O at 2.08 to 2.26 Å and 1 S at 2.88 Å. One S lies between the sites, with 2 O at 1.67 to 2.04 Å, 3 Hf at 2.52 to 2.88 Å and 1 Lu at 2.88 Å. A 3-fold site of O is empty, 2.30 Å from the Lu and 1.48 Å from the S. Those two atoms are 2.88 Å apart.", "relaxation_energy_eV": {"HSE06": 2.55, "DD-r²SCAN": 2.68, "HISS": 2.69, "r²SCAN": 2.54}, "phonon_energy_meV": {"HSE06": 27, "DD-r²SCAN": 28, "HISS": 27, "r²SCAN": 26}, "Huang_Rhys_factor": {"HSE06": 87.0, "DD-r²SCAN": 90.0, "HISS": 91.0, "r²SCAN": 89.0}}], "electron_capture": {"reaction": "Lu_Hf–S_O(+3) + e⁻ → Lu_Hf–S_O(+2)", "centre": "attractive", "energy_released_eV": {"HSE06": 3.46, "DD-r²SCAN": 3.96, "HISS": 3.67, "r²SCAN": 3.27}, "barrier_on_the_curves_eV": {"HSE06": "not found, as the level stops moving", "DD-r²SCAN": "not found, as the level stops moving", "HISS": "not found, as the level stops moving", "r²SCAN": "not found, as the level stops moving"}, "Marcus's_barrier_eV": {"HSE06": 0.1, "DD-r²SCAN": 0.18, "HISS": 0.08, "r²SCAN": 0.12}, "emitted_light_eV": {"HSE06": 0.91, "DD-r²SCAN": 1.29, "HISS": 0.98, "r²SCAN": 0.73}, "its_width_at_0_K_eV": {"HSE06": 0.42, "DD-r²SCAN": 0.44, "HISS": 0.43, "r²SCAN": 0.43}, "absorbed_light_that_frees_the_carrier_eV": {"DD-r²SCAN": 6.47, "HISS": 6.49}, "no_cross_section": "The curves give none."}, "hole_capture": {"reaction": "Lu_Hf–S_O(+2) + h⁺ → Lu_Hf–S_O(+3)", "centre": "repulsive", "energy_released_eV": {"HSE06": 2.26, "DD-r²SCAN": 2.62, "HISS": 2.9, "r²SCAN": 1.31}, "barrier_on_the_curves_eV": {"HSE06": 0.01, "DD-r²SCAN": 0.0, "HISS": 0.0}, "Marcus's_barrier_eV": {"HSE06": 0.0, "DD-r²SCAN": 0.0, "HISS": 0.0, "r²SCAN": 0.09}, "emitted_light_eV": {"DD-r²SCAN": 0.11, "HISS": 0.08}, "absorbed_light_that_frees_the_carrier_eV": {"HSE06": 4.81, "DD-r²SCAN": 5.29, "HISS": 5.6, "r²SCAN": 3.85}, "doubts_on_the_cross_section": "A point charge overstates the repulsion of so heavy or weakly screened a carrier.", "direct_multiphonon_cross_section_at_300_K_cm²": {"HSE06": 3e-19, "DD-r²SCAN": 3e-19, "HISS": 3e-19, "r²SCAN": 1.2e-21}, "its_range_among_the_hybrids_in_decades": 0.0, "in_HSE06": {"coupling_eV_per_u½Å": 0.02, "coupling_taken_at": "Lu_Hf–S_O(+3)", "Sommerfeld_factor_at_300_K": 6.9e-06, "coefficient_at_300_K_cm³_per_s": 2e-12, "cross_section_cm²": {"150 K": 9.4e-21, "450 K": 1.4e-18}, "its_activation_energy_near_300_K_eV": 0.11}}, "agreement_between_methods": {"the_level_lies": {"in the gap's lower half": "HSE06, DD-r²SCAN, HISS and r²SCAN"}, "the_electron's_capture_is": {"inverted": "HSE06, DD-r²SCAN, HISS and r²SCAN"}, "the_hole's_capture_is": {"not inverted": "HSE06 and r²SCAN", "inverted": "DD-r²SCAN and HISS"}, "range_of_λ_among_the_hybrids_as_percent_of_its_mean": 11}, "atoms_in_HSE06": {"orbital_that_takes_the_carrier": "By Löwdin's projections at x = 0.4 and one k-point, which can make like atoms differ, it has 38% on S1 (mostly p), 22% on O2 (mostly p) and 13% on O1 (mostly p), and 2% on the half of the atoms that is furthest from the defect.", "columns": "atom | place at x = 0, in Å from the defect's middle | move to x = 1, in Å | moments at x = 0 and 1, in μB | Bader charges likewise", "nearest_atoms": ["Lu1 | -0.67 0.85 -0.88 | 0.00 -0.01 0.01 | 0.00 0.02 | 2.22 2.22", "S1 | 0.67 -0.85 0.88 | 0.12 -0.37 -0.38 | 0.00 0.41 | 1.24 0.32", "O1 | 0.65 -1.07 -0.66 | 0.00 0.13 -0.47 | 0.00 0.14 | -1.36 -1.26", "O2 | 0.85 -2.23 1.65 | -0.21 -0.35 0.37 | 0.00 0.20 | -1.34 -1.20", "O3 | -1.29 2.20 -2.33 | 0.00 0.01 0.01 | 0.00 0.00 | -1.40 -1.40", "O4 | 1.26 1.66 -0.43 | -0.01 0.04 0.00 | 0.00 0.01 | -1.37 -1.38", "O5 | -1.68 2.26 0.39 | -0.01 0.00 0.02 | 0.00 0.00 | -1.40 -1.41", "O6 | -1.56 -0.44 -2.47 | -0.08 0.02 -0.01 | 0.00 0.00 | -1.42 -1.41", "O7 | -2.18 -0.45 0.26 | 0.08 -0.01 0.03 | 0.00 0.00 | -1.41 -1.42", "Hf1 | -1.44 -1.56 1.89 | 0.16 -0.05 0.01 | 0.00 0.02 | 2.64 2.68", "O8 | 3.13 -0.50 0.15 | 0.07 0.08 -0.05 | 0.00 0.00 | -1.39 -1.39", "Hf2 | 2.17 1.21 1.39 | -0.04 -0.03 -0.04 | 0.00 0.04 | 2.68 2.70", "O9 | -0.25 -0.79 3.45 | 0.04 0.09 0.00 | 0.00 0.01 | -1.37 -1.37", "O10 | 2.60 -0.34 2.79 | -0.03 -0.03 -0.07 | 0.00 0.01 | -1.40 -1.41", "Hf3 | 2.55 -2.03 -1.25 | -0.01 0.03 -0.01 | 0.00 0.01 | 2.76 2.73", "O11 | 1.30 -3.58 -0.62 | -0.06 0.04 0.03 | 0.00 0.05 | -1.35 -1.33", "Hf4 | 1.50 -1.85 4.00 | -0.03 -0.04 -0.05 | 0.00 0.01 | 2.78 2.78", "Hf5 | 2.00 -4.20 1.27 | -0.06 0.05 0.05 | 0.00 0.01 | 2.77 2.78", "Hf6 | -0.18 -1.61 -3.54 | 0.02 0.03 0.07 | 0.00 0.00 | 2.76 2.77"]}, "curves_in_HSE06": {"columns": "x | Q in u½Å | the cell's energy in eV above its own minimum, of Lu_Hf–S_O(+3) | of Lu_Hf–S_O(+2). Brackets mark a point that the curve leaves out, as one charge's electrons are changing their state there or before it, and a dash one that wasn't obtained.", "points": ["-0.66 | -3.74 | 2.632 | –", "-0.50 | -2.84 | 1.423 | (3.830)", "-0.34 | -1.93 | 0.621 | (3.090)", "-0.19 | -1.07 | 0.177 | 2.649", "0.00 | 0.00 | 0.000 | 2.268", "0.20 | 1.13 | 0.169 | 1.710", "0.40 | 2.27 | 0.598 | 1.011", "0.60 | 3.40 | 1.154 | 0.443", "0.80 | 4.54 | 1.690 | 0.108", "1.00 | 5.67 | 2.128 | 0.000", "1.23 | 6.95 | 2.597 | 0.148", "1.45 | 8.24 | 3.220 | 0.613", "1.68 | 9.50 | 4.092 | 1.435", "1.89 | 10.70 | (5.220) | 2.636"]}, "host_crystal": {"primitive_cell_Å": ["5.1136 0.0000 -0.0068", "0.0000 5.1816 0.0000", "-0.8647 0.0000 5.2237"], "supercell_matrix": [[-1, 2, -1], [1, 2, 1], [2, -1, -1]], "nearest_image_Å": 12.4, "means_over_directions_in_r²SCAN": {"optical_permittivity": 4.55, "static_permittivity": 17.6, "mean_longitudinal_optical_phonon_meV": 83}, "masses_of_one_band_and_valley_in_HSE06": {"electron": {"density_of_states": 1.6, "harmonic_mean": 1.3}, "hole": {"density_of_states": 3.1, "harmonic_mean": 2.7}}}, "notes_on_the_results": {"notes_with_values_in_HSE06_unless_they_name_another_method": ["This Lu_Hf–S_O(+2) lies 0.07 eV above the lowest that was found at that charge, and so is metastable. The level between the two charges' lowest states is at 2.19 eV from the valence band's edge.", "In Lu_Hf–S_O(+2), S has left its site.", "Lu_Hf–S_O(+2) is never the lowest charge (a negative U), by at least 0.47 eV: +3 and +1 are equal at 1.72 eV from the valence band's edge.", "In HSE06, DD-r²SCAN, HISS and r²SCAN the level stops moving along the line before it reaches the conduction band. An excited state, which an extended curve may follow, or other motions could still take it there, so this doesn't show that electrons are captured slowly."]}, "run_times": ["HSE06 relaxation and search for lower electronic states in our DFT code, 4 runs (144 atoms): 31 to 45 s each on one H100.", "HSE06 in our DFT code: both charges' relaxations, the points of both curves, and the searches for lower electronic states (144 atoms): 275 s on one H100.", "HSE06 relaxation of the perfect supercell, and band edges in the primitive cell, in our DFT code (144 atoms): 19 s on one H200.", "HSE06 electron–phonon couplings with the band edges in our DFT code (144 atoms): 168 s on one H100.", "DD-r²SCAN in our DFT code: both charges' relaxations, the points of both curves, and the searches for lower electronic states (144 atoms): 374 s on one H100.", "DD-r²SCAN relaxation of the perfect supercell, and band edges in the primitive cell, in our DFT code (144 atoms): 17 s on one H200.", "HISS in our DFT code: both charges' relaxations, the points of both curves, and the searches for lower electronic states (144 atoms): 367 s on one H100.", "HISS relaxation of the perfect supercell, and band edges in the primitive cell, in our DFT code (144 atoms): 49 s on one H200.", "r²SCAN in our DFT code: both charges' relaxations, the points of both curves, and the searches for lower electronic states (144 atoms): 1,749 s on 32 vCPUs (Intel Xeon 6975P-C).", "r²SCAN relaxation of the perfect supercell, and band edges in the primitive cell, in our DFT code (144 atoms): 20 s on 32 vCPUs (AMD EPYC)."]}